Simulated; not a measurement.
{"formula": "RaCe2Mn2O7", "space_group": "I4/mmm", "property": "orbital make-up of the electronic states", "method": {"name": "r²SCAN+U (U = 1 eV on Ce and 1.7 eV on Mn), with Löwdin's projections of the states", "program": "dft", "known_error": "We haven't tested it with a U on an f shell, and without a U another choice of orbitals often changes a share by 10 to 60% of itself, and typically moves a centre by 0.1 eV, or by 0.3 for an early metal's d and 0.7 for a metal's p."}, "notes": ["The DFT code projects the states on free atoms' orbitals, made orthogonal by Löwdin's method, and our own script averages over energy, so counts and shares are approximate.", "A shell's centre is the mean energy of the middle 80% of its filled states, over all its element's atoms, and its marks are the means around their 10% and 90% points. Its count includes its share of the bonds, so a formally empty shell has one too.", "What a shell has below the lowest energy that is counted, as in the 2s bands of N, O and F, is left out, so its count can be short.", "Energies are from the Fermi level, and states are counted down to −12 eV. A shell may have gaps between its marks, so its centre is a mean and needn't be a level. Weight in a distant band can pull a mark far out, and the centre too.", "The U lowers the filled states of the shell that it acts on and raises the empty ones, so these figures depend on its size.", "Densities of states are of both spins, and are converged to about 5%, except beside narrow peaks and in dips. Those at the Fermi level are averaged over about 0.1 eV, so beside a steep edge they take in its tail.", "The rest of the states lies in shells that aren't named, such as most elements' outer s, or in no orbital, as between the atoms. Most metals' empty p shells aren't projected on, so their neighbours' counts and shares take in part of that weight.", "The empty d shell of Ra is projected on for the shares, and not for the counts.", "The d shells of Ra and Ce are wide enough to take in part of the neighbours' states, so their weight in the filled states and at the Fermi level can be too high.", "These states are calculated without spin–orbit coupling, which would split Ce 4f.", "The remaining notes are on the crystal's structure and ground state.", "Nearly all the compounds of Ra from which the hull is built are copies of like elements' compounds, so a missing competing phase is likelier than usual.", "r²SCAN+U can choose the wrong magnetic order, or give one to a crystal that really has none."], "caution": "The crystal's structure or ground state is in some doubt; see the notes after the results.", "structure": {"cell": {"a": 3.971, "c": 20.673}, "sites": [["Ra", "2a", 0, 0, 0], ["Ce", "4e", 0, 0, 0.1826], ["Mn", "4e", 0, 0, 0.3993], ["O", "2b", 0, 0, 0.5], ["O", "4e", 0, 0, 0.291], ["O", "8g", 0, 0.5, 0.1106]], "relaxed_in": "r²SCAN+U (U = 1 eV on Ce and 1.7 eV on Mn)", "starting_structure": "a guess, made by putting other elements into another crystal's structure, with its cell estimated from like compounds, by learned potentials and a fit to DFT's volumes"}, "values": {"filled_shells": {"Ce 5d": {"electrons_per_atom": 1.3, "centre_eV": -4.45, "lower_mark_eV": -6.2, "upper_mark_eV": -2.9}, "Ce 4f": {"electrons_per_atom": 1.1, "centre_eV": -0.73, "lower_mark_eV": -3.7, "upper_mark_eV": -0.1}, "Mn 3d": {"electrons_per_atom": 5.0, "centre_eV": -4.33, "lower_mark_eV": -6.4, "upper_mark_eV": -1.6}, "O 2p": {"electrons_per_atom": 5.0, "centre_eV": -3.96, "lower_mark_eV": -6.1, "upper_mark_eV": -2.3}}, "states_at_the_fermi_level_per_eV_per_atom": 0.27, "mean_states_per_eV_per_atom_in_ranges_from_the_fermi_level": {"−1.5 to 0 eV": 0.19, "−0.3 to 0 eV": 0.54, "0 to 0.3 eV": 0.22, "0 to 1.5 eV": 0.13}, "shares_at_the_fermi_level_percent": {"Ce 4f": 62, "O 2p": 18, "Mn 3d": 15, "Ce 5d": 2, "the rest": 3}, "states_at_the_fermi_level_per_eV_per_atom_of_its_element": {"Ra 6d": 0.006, "Ce 5d": 0.025, "Ce 4f": 1.02, "Mn 3d": 0.25, "O 2p": 0.083}}, "ground_state": {"method": "r²SCAN+U", "program": "dft", "energy_above_hull_meV_per_atom": 67, "magnetic_order": "ferromagnetic", "kind_of_order_is_decided_in_this_method": false}, "notes_on_the_results": {"notes": ["Within 1.5 eV of the Fermi level the density of states, per eV and atom and averaged over about 0.1 eV, is highest (0.92) at the upper end of that range. Within 1.5 eV of the Fermi level it is lowest (0.056) at −0.80 eV.", "The remaining notes are on the crystal's structure and ground state.", "The search of magnetic orders also led to another form, with space group C2 and 13.90 Å³ per atom, which is 15 meV per atom lower, and which the energy above the hull doesn't count.", "An order of the f orbitals shifts atoms by up to 0.07 Å, which is averaged out in the structure that is given.", "The electrons with a U may settle in several states, and this is the lowest that a search found in this cell.", "The crystal comes out as a metal with its U, which suits insulators: a U favours moments, and an order of charges or orbitals that would open a gap can be missed."]}, "run_times": {"this_property": ["r²SCAN+U single point with density of states, 2 runs (12 atoms, 9×9×9 k-mesh, 17×17×17 k-mesh for the density of states, spin-polarised): 5.8 to 8.1 min each on 16 vCPUs (Intel Xeon).", "Of these, the runs added for the analysis of the shells (methods run: r²SCAN+U) used 2.2 vCPU-hours.", "Of these, the runs added for the analysis of the Fermi level (methods run: r²SCAN+U) used 93 vCPU-minutes.", "A calculation may also rest on runs that weren't added for it."]}}